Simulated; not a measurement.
{"formula": "Ba3Zn3Al", "space_group": "Cmcm", "property": "relaxed structure and formation energy", "method": {"name": "r²SCAN", "program": "dft", "known_error": "On alloys and other crystals with few anions or none in our tests, it missed measured formation enthalpies by 0.05 eV per atom and volumes by 1.5% on average. Its competing phases and elements may have used one too. Put on one zero, their energies agreed within 0.13 meV per atom in nine of ten, but about one magnetic run in fifty ended in another state."}, "notes": ["A learned potential took the relaxation's first steps, and DFT finished it. No distortion of lower symmetry was looked for, except any that an order of spins or orbitals brings, so the crystal may be unstable against one.", "The hull is built from a list of measured and predicted phases of these elements, in the same method. Most of those were relaxed by a learned potential and then loosely by DFT, which in a few left the potential's cell as it was.", "The states at the Fermi level are averaged over about 0.1 eV.", "A label such as Ba1 counts that element's sites, in the structure's order.", "The formation energy is relative to bcc Ba, hcp Zn and fcc Al.", "Our list of phases has no other structure of this formula, so none was compared."], "structure": {"cell": {"a": 4.558, "b": 12.368, "c": 15.495}, "sites": [["Ba", "4c", 0, 0.0065, 0.25], ["Ba", "8f", 0, 0.2674, 0.6019], ["Zn", "4c", 0, 0.3087, 0.25], ["Zn", "8f", 0, 0.4447, 0.076], ["Al", "4a", 0, 0, 0]], "relaxed_in": "r²SCAN", "before_relaxation": {"source": "a calculated one from the Alexandria database", "space_group": "Cmcm", "cell": {"a": 4.616, "b": 12.369, "c": 15.58}, "sites": [["Ba", "4c", 0, 0.0081, 0.25], ["Ba", "8f", 0, 0.2687, 0.6023], ["Zn", "4c", 0, 0.3093, 0.25], ["Zn", "8f", 0, 0.4435, 0.0778], ["Al", "4a", 0, 0, 0]]}}, "values": {"formation_energy_eV_per_atom": -0.208, "energy_above_hull_meV_per_atom": 23, "cohesive_energy_eV_per_atom": 2.22, "band_gap_eV": 0.0, "states_at_fermi_level_per_eV_per_atom": 0.51, "unenhanced_sommerfeld_coefficient_mJ_per_K2_per_mol_of_atoms": 1.2, "density_g_per_cm3": 4.83, "volume_Å3_per_atom": 31.2, "magnetic_order": "none", "dimensions_of_bonding": 3, "is_polar": false, "nearest_neighbours_Å": {"Zn–Al": 2.66, "Zn–Zn": 2.72, "Ba–Zn": 3.34}, "neighbours": {"Ba1": "7 Zn (2 at 3.34, 4 at 3.61 and 1 at 3.74 Å), 2 Al at 3.87 Å and 6 Ba (2 at 4.09 and 4 at 4.28 Å)", "Ba2": "6 Zn at 3.37 to 3.58 Å, 3 Al (1 at 3.67 and 2 at 4.00 Å) and 5 Ba (2 at 3.92, 1 at 4.09 and 2 at 4.28 Å)", "Zn1": "2 Zn at 3.18 Å and 7 Ba (2 at 3.34, 4 at 3.37 and 1 at 3.74 Å)", "Zn2": "2 Al at 2.66 Å, 2 Zn at 2.72 and 3.18 Å and 6 Ba at 3.50 to 3.61 Å", "Al": "4 Zn at 2.66 Å and 8 Ba (2 at 3.67, 2 at 3.87 and 4 at 4.00 Å)"}, "lowest_mixture_of_other_formulas": [{"formula": "Ba2Zn3", "space_group": "Immm", "share_of_atoms": 0.679, "formation_energy_eV_per_atom": -0.215, "structure_is_from": "Alexandria"}, {"formula": "Ba4Al5", "space_group": "P6_3/mmc", "share_of_atoms": 0.257, "formation_energy_eV_per_atom": -0.292, "structure_is_from": "the Materials Project"}, {"formula": "Ba2Zn", "space_group": "I4/mmm", "share_of_atoms": 0.064, "formation_energy_eV_per_atom": -0.149, "structure_is_from": "the Materials Project"}], "energy_above_that_mixture_meV_per_atom": 23}, "notes_on_the_results": {"notes": ["No lower state came from starting with parallel spins."]}, "run_times": {"relaxation_and_ground_state": ["The learned potential PET-MAD, first guess at the structure, which DFT may not use (14 atoms): 16 s on 4 vCPUs (AMD EPYC).", "r²SCAN single point, 2 runs (14 atoms): 21 s (96 k-points, light settings) and 40 s (24 k-points, spin-polarised) on 4 vCPUs (AMD EPYC).", "r²SCAN single point, 3 runs (14 atoms): from 14 s to 16 s (both of those: 96 k-points, spin-polarised, light settings) on 16 vCPUs (AMD EPYC), summing to 45 s.", "r²SCAN relaxation (14 atoms, 96 k-points, 5 steps): 16 s on 16 vCPUs (AMD EPYC).", "r²SCAN single point with band energies (14 atoms, 120 k-points, bands at 112 k-points): 20 s on 16 vCPUs (AMD EPYC).", "Together these used 27 vCPU-minutes."]}}